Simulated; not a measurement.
{"formula": "Cs2Be2O3", "space_group": "P2_1/c", "property": "refractive index and optical absorption", "method": {"name": "r²SCAN by independent particles, moved to HSE06's gap, without excitons, local fields, phonons or spin–orbit coupling", "program": "dft", "known_error": "In our tests on 54 crystals with direct gaps over 1.2 eV, it missed the refractive index measured below the gap by 3% on average, while Abbe numbers were about a quarter too high, and absorption near the edge was often only half the measured."}, "notes": ["The onsets rest on HSE06's gap, which is too narrow in such oxides, and leave out excitons, which lower a real edge and so take back some of that error: little of it in MgO, and more than all of it in cubic Li₂O.", "The remaining notes are on the crystal's structure and ground state.", "The gap in r²SCAN is typically 20 to 30% too narrow, by our tests."], "caution": "The crystal's structure or ground state is in some doubt; see the notes after the results.", "values": {"refractive_index_at_long_wavelengths": 1.62, "electronic_permittivity": 2.62, "refractive_index_at_589_nm": 1.64, "refractive_index_at_589_nm_by_polarisation": {"at 11° from a": 1.62, "along b": 1.64, "at 14° from c": 1.65}, "birefringence_at_long_wavelengths": 0.022, "birefringence_at_589_nm": 0.025, "abbe_number": 46, "onset_of_direct_absorption_at_1_per_μm_eV": 5.06, "onset_above_band_gap_eV": 0.3, "onset_of_direct_absorption_at_10_per_μm_eV": 6.34, "direct_absorption_at_589_nm_per_μm": 0, "efficiency_of_an_ideal_solar_cell_0.5_μm_thick_by_direct_absorption_percent": 0.0}, "structure": {"cell": {"a": 4.967, "b": 9.46, "c": 6.77, "beta": 115.24}, "sites": [["Cs", "4e", 0.2299, 0.1542, 0.4326], ["Be", "4e", 0.3014, 0.5041, 0.5016], ["O", "2a", 0, 0, 0], ["O", "4e", 0.3943, 0.5477, 0.3151]], "relaxed_in": "r²SCAN", "starting_structure": "a calculated one, made by putting other elements into a structure from the Materials Project or the Crystallography Open Database and relaxing it with the learned potential PET-OMat"}, "ground_state": {"method": "r²SCAN", "program": "dft", "energy_above_hull_meV_per_atom": 25, "magnetic_order": "none"}, "notes_on_the_results": {"notes": ["Every transition is moved up by 0.90 eV, which makes the least direct gap 4.87 eV, as in HSE06. The band gap in HSE06 is 4.76 eV, and without phonons nothing is absorbed between the two.", "The transition across r²SCAN's least direct gap, at Γ, is forbidden or nearly so: its Kane energy 2|p|²/m is under 0.01 eV. The first transition at that point whose mean Kane energy is 1 eV or more lies 0.14 eV higher.", "Some polarisation reaches 1 per μm at 5.02 eV, and at 5.66 eV all of them do, a spread of 0.64 eV. The first polarisation lies nearly perpendicular to the ab plane and the last at 3° from a, 90° apart.", "Up to 12 eV, the mean ε₂, smoothed by 0.1 eV, has a peak of 2.3 at 8.0 eV.", "The remaining notes are on the crystal's structure and ground state.", "The crystal lies 25 meV per atom above another structure of this formula, one built by analogy with a form of Rb₂Fe₂O₃, in space group Pnma."]}, "run_times": {"this_property": ["HSE06 single point with band energies (14 atoms, 24 k-points, bands at 5 k-points): 11 s on 16 vCPUs (AMD EPYC).", "r²SCAN single point with independent-particle optics (14 atoms, 60 k-points, 30-point k-mesh for the optics, 96 bands, k·p interpolation between the k-points): 50 s on 4 vCPUs (Intel Xeon).", "r²SCAN single point with independent-particle optics (14 atoms, 60 k-points, 1 k-point for the optics, 30 empty bands): 21 s on 4 vCPUs (Intel Xeon).", "Together these used 7.7 vCPU-minutes."]}}